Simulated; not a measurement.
{"property": "hyperfine couplings of a paramagnetic defect, as ESR and ENDOR would see them", "host": "silicon", "formula": "Si", "defect": "Sn on a site of Si next to an interstitial Cu", "symbol": "Sn_Si–Cu_i", "charge": 0, "spin_S": "1/2", "method": "Every coupling is calculated by DFT, and not measured, in the plane-wave PAW program VASP 6.6.1 (a patched build), with the tensors as in Szász, Hornos, Marsman and Gali (Phys. Rev. B 88, 075202). Each is under its method's name: the screened hybrid HSE06; DD-PBE0, an unscreened hybrid with a share of 1/ε∞ = 0.089 of exact exchange (with ε∞ from HSE06 in our DFT code); the meta-GGA r²SCAN; or the GGA PBEsol. With less exact exchange a trapped carrier tends to spread further. The cell has 216 sites, on r²SCAN's lattice from our DFT code, with the Γ point alone, a cutoff of 450 eV and the PAW files Cu_pv, Si_GW and Sn_d_GW. The starting structure and the spin came from an earlier search over sites, shapes and spins, in r²SCAN and HSE06 in our DFT code. HSE06 relaxed it at that spin, aiming at forces under 0.05 eV/Å. Each method was then made self-consistent at that one structure and spin, from HSE06's orbitals. To show the one k-point's error, which is probably smaller in the hybrids, PBEsol was also run on a 2×2×2 Monkhorst–Pack mesh. The contact term includes VASP's perturbative term for the core's polarisation at Cu, which VASP finds with a GGA's potential in every method. It leaves out the frozen core's polarisation at Si and Sn. The calculation is scalar-relativistic, with no spin–orbit coupling, and so has no g shift and no orbital term. It has no vibrations either. Nuclear spins, moments and abundances are from EasySpin's table, after Stone (IAEA INDC(NDS)-0658 and 0650).", "lab_check": "For transition-metal guests' own nuclei, the method missed its check against 28 measured couplings: HSE06's median error in a coupling's size was 39%, with 8 within 30%. DD-PBE0's was 39%, r²SCAN's 51% and PBEsol's 48%. Even the 16 d³ and d⁵ ions of V to Fe, which have little orbital moment, were all too small in size in HSE06, by 30 to 57%. The 5 d⁷ and d⁸ ions of Co, Ni and Cu, whose orbital term is left out, were all too large, by 15 to 216%. For nuclei other than transition-metal guests' own, the method passed its check against 73 measured couplings of 45 centres: HSE06's median error in a coupling's size was 7%, with 65 within 30%. DD-PBE0's was 7%, r²SCAN's 10% and PBEsol's 19%. HSE06's median error in 16 measured quadrupole couplings' sizes was 8%, and 58 of 71 centres had the point group of their source's model. Signs weren't checked, and many of the measured values were read from abstracts or from others' tables. Another 8 measured centres have no finished calculation.", "known_error": "In tests in HSE06 on a few centres, the largest coupling of the atom with the most spin changed by up to 7% in a cell twice as large (5 centres, in SiC, AlN, Si₃N₄ and HfO₂), by up to 3% with a higher cutoff and finer grids (9 centres), and by under 1% when relaxed further (10). In the first two of those tests, weaker couplings changed by up to 11% and 6%. All of those were at the Γ point. For five more centres in smaller cells of InGaZnO₄, In₂O₃ and ZnO, three of them at a mean-value point, the higher cutoff and finer grids changed none by over 4%. In narrower gaps the spin reaches further, and the errors are larger: for Se⁺ in Si, in PBEsol, 512 sites on a mesh changed the nearest Si's coupling by about 20%, and a weaker one by over a factor of two. Each PAW file was tested on a few small radicals or free ions, against all-electron X2C in PySCF in the same functional, with the coupling's operator by our own code. Each isotope below has VASP's error in a for the worst test with s-like spin, and for the worst with pure p or d spin, whose a comes from polarisation alone, where there was such a test. Those errors are percentages of the all-electron HSE06 value, and a positive one lies on the side away from zero. With p or d spin, much of r²SCAN's and PBEsol's difference from HSE06 in a is this error in the core's treatment, so b and the atoms' spins compare the functionals more fairly. The field gradients weren't tested in that way. Quadrupole couplings of B, Zn, Ga, Ge and In may be somewhat off. Searching 61 defects again, with three times the random moves, found a lower state at 7 of their 183 stable charges (4%).", "definitions": "Couplings are for H = S·A·I, with the state's whole spin S, and include the sign of the isotope's magnetic moment. The isotropic part a is the contact term. The axial part b is half of the dipolar principal value of largest size, so an axial tensor has a + 2b along its axis and a − b across it. At g = 2, 28.0 MHz splits a line by 1 mT. Vzz is the electric field gradient's principal value of largest size, and η is |Vxx − Vyy|/|Vzz|. In the methods other than HSE06, b and Vzz are from the principal values whose axes lie nearest to HSE06's. An atom's spin is the net spin, in electrons, of all the space that is nearer to it than to any other atom, so a vacancy's is shared among its neighbours. The parts by angular momentum are those within its PAW sphere, which misses much of a diffuse orbital and can take in some of a neighbour's. Places are in Å from the defect's middle. They and the axes are in the Cartesian frame of the primitive cell below. A small v is a vacancy.", "notes": ["In HSE06 24% of the net spin lies on the half of the cell's atoms that are furthest from the defect and from its main spins, so its couplings probably depend on the cell's size."], "structure_in_HSE06": {"in_words": "One Sn lies on a 4-fold site of Si, with 4 Si at 2.53 to 2.59 Å and 1 Cu at 2.77 Å. One Cu lies between the sites, with 9 Si at 2.44 to 2.79 Å and 1 Sn at 2.77 Å. Those two atoms are 2.77 Å apart.", "atoms_as_element_x_y_z_spin": ["Sn 1.38 0.01 -0.01 0.01", "Cu -1.38 -0.01 0.01 0.10", "Si -2.82 -1.38 -1.41 0.02", "Si -2.82 1.41 1.38 0.02", "Si -0.12 -1.48 1.48 0.01", "Si -0.12 1.50 -1.49 0.01", "Si 2.79 1.49 1.47 0.01", "Si 2.79 -1.47 -1.49 0.01", "Si -1.44 -2.75 -0.01 0.01", "Si -1.44 0.01 2.76 0.01", "Si -4.15 0.01 -0.01 0.01", "Si -1.44 0.01 -2.78 0.01", "Si -1.44 2.78 -0.01 0.01"]}, "spin_on_all_atoms_by_element": {"HSE06": {"Cu": 0.1, "Si": 0.89, "Sn": 0.01}, "DD-PBE0": {"Cu": 0.1, "Si": 0.89, "Sn": 0.01}, "r²SCAN": {"Cu": 0.1, "Si": 0.89, "Sn": 0.01}, "PBEsol": {"Cu": 0.09, "Si": 0.9, "Sn": 0.01}, "PBEsol on the mesh": {"Cu": 0.08, "Si": 0.91, "Sn": 0.01}}, "isotopes": {"⁶³Cu": {"I": "3/2", "γ/2π_MHz/T": 11.3, "Q_barn": -0.22, "natural_abundance_percent": 69.17, "tests_on_radicals": {"with pure d spin": {"all_electron_a_in_HSE06_MHz": -367, "VASP's_error_percent": {"HSE06": -21, "r²SCAN": 2}}, "with s-like spin": {"all_electron_a_in_HSE06_MHz": 5937, "VASP's_error_percent": {"HSE06": 1, "r²SCAN": 1, "PBEsol": 3}}, "VASP's_error_in_b_in_HSE06_percent": 6}}, "¹¹⁹Sn": {"I": "1/2", "γ/2π_MHz/T": -15.966, "natural_abundance_percent": 8.59, "tests_on_radicals": {"with s-like spin": {"all_electron_a_in_HSE06_MHz": -4108, "VASP's_error_percent": {"HSE06": -2, "r²SCAN": -3, "PBEsol": 4}}, "with pure p spin": {"all_electron_a_in_HSE06_MHz": -1134, "VASP's_error_percent": {"HSE06": -9, "r²SCAN": -22, "PBEsol": 8}}, "VASP's_error_in_b_in_HSE06_percent": 0}}, "²⁹Si": {"I": "1/2", "γ/2π_MHz/T": -8.465, "natural_abundance_percent": 4.6832, "tests_on_radicals": {"with s-like spin": {"all_electron_a_in_HSE06_MHz": -416, "VASP's_error_percent": {"HSE06": 1, "r²SCAN": -5, "PBEsol": 2}}, "with pure p spin": {"all_electron_a_in_HSE06_MHz": -145, "VASP's_error_percent": {"HSE06": 3, "r²SCAN": -15, "PBEsol": 8}}, "VASP's_error_in_b_in_HSE06_percent": -1}}}, "about_the_shells": "No symmetry was imposed on the runs. The approximate point group has those of the crystal's operations that keep the nearby atoms within 0.07 Å (0.2 Å in a flexible network, if its bonds match), and the main spins and their couplings within 15%, in HSE06 or on a mesh if one was run. Spins and tensors are averaged over it, since the supercell and its k-point often have less symmetry than the defect. Where they split like nuclei by more than that, the group found is too low. A shell is the nuclei of one element that lie about as far from the defect's middle and whose principal values match within about 5% of the largest, by symmetry or by chance. Its values are their mean, and its place, neighbours and axis are those of one of them. Only the defect's own atoms, those with the most spin and the most strongly coupled are given, and none that lies nearly as close to the defect's image in the next cell. The values are for one frozen structure, whose spin can be gathered on fewer atoms than ESR finds. A real centre that hops or tunnels between like distortions shows their average, and one on another of the host's sites may differ.", "approximate_point_group": "C2v", "shells": [{"nucleus": "⁶³Cu", "count": 1, "role": "the defect's own and the one with the most spin in HSE06", "place_Å": "-1.38 -0.01 0.01", "neighbours": "9 Si at 2.44 to 2.79 Å and 1 Sn at 2.77 Å", "spin_on_each_atom": {"HSE06": 0.102, "DD-PBE0": 0.099, "r²SCAN": 0.102, "PBEsol": 0.089, "PBEsol on the mesh": 0.079}, "spin_in_its_sphere_in_HSE06": {"s": 0.05, "p": 0.003, "d": -0.008}, "isotropic_a_MHz": {"HSE06": 1356, "DD-PBE0": 1354, "r²SCAN": 1405, "PBEsol": 1231, "PBEsol on the mesh": 1092}, "core's_part_of_a_in_HSE06_MHz": 9.04, "axial_b_MHz": {"HSE06": 0.24, "DD-PBE0": 0.14, "r²SCAN": 0.27, "PBEsol": 0.09, "PBEsol on the mesh": 0.11}, "principal_values_in_HSE06_MHz": [1356, 1356, 1355], "quadrupole_coupling_eQVzz/h_MHz": {"HSE06": 4.44, "DD-PBE0": 4.1, "r²SCAN": 4.23, "PBEsol": 3.62, "PBEsol on the mesh": 3.64}, "η_in_HSE06": 0.32}, {"nucleus": "¹¹⁹Sn", "count": 1, "role": "the defect's own", "place_Å": "1.38 0.01 -0.01", "from_the_nearest_atom_with_the_most_spin_Å": 2.77, "neighbours": "4 Si at 2.53 to 2.59 Å and 1 Cu at 2.77 Å", "spin_on_each_atom": {"HSE06": 0.007, "DD-PBE0": 0.008, "r²SCAN": 0.007, "PBEsol": 0.009, "PBEsol on the mesh": 0.009}, "spin_in_its_sphere_in_HSE06": {"s": 0.005, "p": -0.001, "d": 0.003}, "isotropic_a_MHz": {"r²SCAN": -259, "PBEsol": -240, "PBEsol on the mesh": -176}, "axial_b_MHz": {"HSE06": -1.54, "DD-PBE0": -0.74, "r²SCAN": -1.71, "PBEsol": 0.08, "PBEsol on the mesh": 0.67}, "principal_values_in_HSE06_MHz": [-247, -244, -241]}, {"nucleus": "²⁹Si", "count": 2, "place_Å": "-4.17 -2.75 -2.77", "from_the_nearest_atom_with_the_most_spin_Å": 4.8, "neighbours": "4 Si at 2.35 to 2.36 Å", "spin_on_each_atom": {"HSE06": 0.03, "DD-PBE0": 0.03, "r²SCAN": 0.032, "PBEsol": 0.028, "PBEsol on the mesh": 0.025}, "spin_in_its_sphere_in_HSE06": {"s": 0.008, "p": 0.008}, "isotropic_a_MHz": {"HSE06": -76.7, "DD-PBE0": -72.7, "r²SCAN": -75.2, "PBEsol": -68.4, "PBEsol on the mesh": -61.0}, "axial_b_MHz": {"HSE06": -2.36, "DD-PBE0": -2.48, "r²SCAN": -2.61, "PBEsol": -2.23, "PBEsol on the mesh": -2.04}, "principal_values_in_HSE06_MHz": [-81.4, -74.3, -74.3], "axis_of_b_in_HSE06": "0.58 0.58 0.58"}, {"nucleus": "²⁹Si", "count": 2, "place_Å": "1.36 -2.77 2.77", "from_the_nearest_atom_with_the_most_spin_Å": 4.77, "neighbours": "4 Si at 2.34 to 2.36 Å", "spin_on_each_atom": {"HSE06": 0.02, "DD-PBE0": 0.021, "r²SCAN": 0.022, "PBEsol": 0.019, "PBEsol on the mesh": 0.018}, "spin_in_its_sphere_in_HSE06": {"s": 0.006, "p": 0.005}, "isotropic_a_MHz": {"HSE06": -52.9, "DD-PBE0": -50.5, "r²SCAN": -51.8, "PBEsol": -47.9, "PBEsol on the mesh": -42.1}, "axial_b_MHz": {"HSE06": -1.5, "DD-PBE0": -1.57, "r²SCAN": -1.64, "PBEsol": -1.35, "PBEsol on the mesh": -1.35}, "principal_values_in_HSE06_MHz": [-55.9, -51.5, -51.4], "axis_of_b_in_HSE06": "0.59 -0.57 0.57"}, {"nucleus": "²⁹Si", "count": 2, "place_Å": "-4.14 -2.71 2.71", "from_the_nearest_atom_with_the_most_spin_Å": 4.71, "neighbours": "4 Si at 2.36 Å", "spin_on_each_atom": {"HSE06": 0.005, "DD-PBE0": 0.005, "r²SCAN": 0.004, "PBEsol": 0.005, "PBEsol on the mesh": 0.005}, "spin_in_its_sphere_in_HSE06": {"s": 0.003}, "isotropic_a_MHz": {"HSE06": -29.0, "DD-PBE0": -28.1, "r²SCAN": -28.0, "PBEsol": -29.9, "PBEsol on the mesh": -26.7}, "axial_b_MHz": {"HSE06": -0.37, "DD-PBE0": -0.33, "r²SCAN": -0.44, "PBEsol": -0.26, "PBEsol on the mesh": -0.13}, "principal_values_in_HSE06_MHz": [-29.7, -28.6, -28.6], "axis_of_b_in_HSE06": "0.57 0.58 -0.58"}, {"nucleus": "²⁹Si", "count": 2, "place_Å": "-0.12 -1.48 1.48", "from_the_nearest_atom_with_the_most_spin_Å": 2.44, "neighbours": "3 Si at 2.34 to 2.37 Å, 1 Cu at 2.44 Å and 1 Sn at 2.59 Å", "spin_on_each_atom": {"HSE06": 0.013, "DD-PBE0": 0.014, "r²SCAN": 0.015, "PBEsol": 0.014, "PBEsol on the mesh": 0.013}, "spin_in_its_sphere_in_HSE06": {"s": 0.003, "p": -0.001, "d": 0.003}, "isotropic_a_MHz": {"HSE06": -28.6, "DD-PBE0": -29.6, "r²SCAN": -28.8, "PBEsol": -27.2, "PBEsol on the mesh": -22.5}, "axial_b_MHz": {"HSE06": 0.34, "DD-PBE0": 0.24, "r²SCAN": 0.44, "PBEsol": 0.08, "PBEsol on the mesh": 0.08}, "principal_values_in_HSE06_MHz": [-28.9, -28.9, -27.9], "axis_of_b_in_HSE06": "0.58 -0.58 0.58"}, {"nucleus": "²⁹Si", "count": 1, "place_Å": "-4.15 0.01 -0.01", "from_the_nearest_atom_with_the_most_spin_Å": 2.77, "neighbours": "4 Si at 2.36 to 2.38 Å and 1 Cu at 2.77 Å", "spin_on_each_atom": {"HSE06": 0.013, "DD-PBE0": 0.014, "r²SCAN": 0.013, "PBEsol": 0.014, "PBEsol on the mesh": 0.015}, "spin_in_its_sphere_in_HSE06": {"s": 0.003, "p": -0.001, "d": 0.002}, "isotropic_a_MHz": {"HSE06": -28.1, "DD-PBE0": -27.9, "r²SCAN": -26.5, "PBEsol": -26.8, "PBEsol on the mesh": -21.7}, "axial_b_MHz": {"HSE06": -0.36, "DD-PBE0": -0.24, "r²SCAN": -0.41, "PBEsol": -0.1, "PBEsol on the mesh": 0.01}, "principal_values_in_HSE06_MHz": [-28.8, -28.0, -27.5], "axis_of_b_in_HSE06": "0.00 0.71 0.71"}, {"nucleus": "²⁹Si", "count": 2, "place_Å": "-2.82 -1.38 -1.41", "from_the_nearest_atom_with_the_most_spin_Å": 2.44, "neighbours": "4 Si at 2.36 to 2.39 Å and 1 Cu at 2.44 Å", "spin_on_each_atom": {"HSE06": 0.018, "DD-PBE0": 0.019, "r²SCAN": 0.019, "PBEsol": 0.018, "PBEsol on the mesh": 0.017}, "spin_in_its_sphere_in_HSE06": {"s": 0.003, "p": -0.001, "d": 0.005}, "isotropic_a_MHz": {"HSE06": -24.2, "DD-PBE0": -25.7, "r²SCAN": -23.7, "PBEsol": -24.3, "PBEsol on the mesh": -20.2}, "axial_b_MHz": {"HSE06": 0.39, "DD-PBE0": 0.26, "r²SCAN": 0.47, "PBEsol": 0.09, "PBEsol on the mesh": 0.09}, "principal_values_in_HSE06_MHz": [-24.6, -24.6, -23.5], "axis_of_b_in_HSE06": "0.43 0.64 0.64"}], "agreement_between_methods": {"about": "Each is against HSE06. The overlap is 1 − Σ|s − s′|/Σ(|s| + |s′|) over all atoms, and is 1 where their spins are the same. The counts and the mean are over the shells above that have a principal value of 5 MHz or more in HSE06, and the mean is of the changes' sizes, in the principal value whose axis lies nearest to that of HSE06's largest.", "DD-PBE0": {"overlap_of_the_atoms'_spins": 0.99, "shells_with_the_same_sign_of_a": "8 of 8", "same_strongest_shell": true, "mean_change_in_the_largest_principal_value_percent": 3}, "r²SCAN": {"overlap_of_the_atoms'_spins": 0.98, "shells_with_the_same_sign_of_a": "8 of 8", "same_strongest_shell": true, "mean_change_in_the_largest_principal_value_percent": 3}, "PBEsol": {"overlap_of_the_atoms'_spins": 0.97, "shells_with_the_same_sign_of_a": "8 of 8", "same_strongest_shell": true, "mean_change_in_the_largest_principal_value_percent": 6}}, "host_crystal": {"space_group": "Fd-3m", "primitive_cell_Å": ["0.0000 2.7221 -2.7221", "-2.7221 -2.7221 0.0000", "0.0000 2.7221 2.7221"], "supercell_matrix": [[-3, -6, -3], [-3, 0, 3], [-3, 0, -3]], "nearest_image_Å": 16.3}, "run_times": ["a rough start in PBEsol or PBEsol+U, an HSE06 relaxation, and the couplings in HSE06 and then in the three other methods, and in PBEsol on a mesh, in VASP (217 atoms): 13,643 s on 32 vCPUs (AMD EPYC)."]}